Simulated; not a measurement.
{"series": "The Si vacancy on ScSi (CrB type)", "what_changes": "the face", "about": "These values are gathered from the members' own records, and the series may have further members that aren't given here. A pair of members is compared in the methods that have both. The methods disagree on it if two put it in opposite orders, each by more than any stated margin, and it's otherwise too close to tell if one is within that margin. Signs are counted likewise. A percentage is null where the mean size is within the margin. Agreement between methods doesn't show that they're right.", "quantities": [{"quantity": "its migration barrier in the easiest direction, in eV", "methods_and_checks": ["Plane-wave DFT, on the structures of each member's meta-GGA, which began from a learned potential's search. PBEsol and RPBE are single points. A migration barrier is the highest saddle of the lowest route found on which the defect advances without end, over the lowest form that has the same atoms, which needn't lie on that route. The faces are bare and relaxed, and are ideal cuts unless a note says otherwise. A plane's energy here is the mean of an ideal cut's two sides, so a single face of another plane can be lower. This method missed its lab check. The main method differed from 11 measured barriers of a metal's own adatom, on faces of Al, Cu, Ir, Rh and W, by 22% on average (9 too high), and gave no value for 1 more. Our limit for passing is 20%. Vacancies, formation energies and compounds' faces are unchecked."], "members": [{"member": "(001)", "note": "Its cell has 60 sites. Some of its structures, but not all, have moments on the slab's held underside, and their magnetism lowers them by up to 0.06 eV in r²SCAN. So that much of its energies' differences may not be the defect's own.", "r²SCAN": 1.47, "PBEsol": 1.52, "RPBE": 1.32}, {"member": "(010)", "note": "Its cell has 64 sites. The search found other magnetic states, lower by up to 0.14 eV in r²SCAN and 0.08 eV in RPBE. Their energies are used, but their structures weren't relaxed again. r²SCAN tends to overstate metals' magnetism.", "r²SCAN": 2.74, "PBEsol": 2.8, "RPBE": 2.43}, {"member": "(110)"}]}, {"quantity": "its activation energy in the easiest direction, with its effective formation from the bulk at the exact composition, in eV", "methods_and_checks": ["Plane-wave DFT, on the structures of each member's meta-GGA, which began from a learned potential's search. PBEsol and RPBE are single points. A migration barrier is the highest saddle of the lowest route found on which the defect advances without end, over the lowest form that has the same atoms, which needn't lie on that route. The faces are bare and relaxed, and are ideal cuts unless a note says otherwise. A plane's energy here is the mean of an ideal cut's two sides, so a single face of another plane can be lower. This method missed its lab check. The main method differed from 11 measured barriers of a metal's own adatom, on faces of Al, Cu, Ir, Rh and W, by 22% on average (9 too high), and gave no value for 1 more. Our limit for passing is 20%. Vacancies, formation energies and compounds' faces are unchecked."], "members": [{"member": "(001)", "note": "Its cell has 60 sites. Some of its structures, but not all, have moments on the slab's held underside, and their magnetism lowers them by up to 0.06 eV in r²SCAN. So that much of its energies' differences may not be the defect's own.", "r²SCAN": 2.23, "PBEsol": 2.3, "RPBE": 2.07}, {"member": "(010)", "note": "Its cell has 64 sites. The search found other magnetic states, lower by up to 0.14 eV in r²SCAN and 0.08 eV in RPBE. Their energies are used, but their structures weren't relaxed again. r²SCAN tends to overstate metals' magnetism.", "r²SCAN": 4.57, "PBEsol": 4.82, "RPBE": 4.16}, {"member": "(110)"}]}]}